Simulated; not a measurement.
{"formula": "VRh", "space_group": "Cmmm", "property": "electric field gradients and quadrupole couplings", "method": {"name": "r²SCAN", "program": "dft", "known_error": "In our tests on 74 crystals, none a known magnet or with a U, 83 quadrupole couplings lay typically 10% from the measured ones, but small ones can be far off, and in four salts with nearly degenerate d orbitals Fe's Mössbauer splittings were mostly 1.6 to 3 times too large."}, "notes": ["The gradients are for atoms at rest. Vzz is the tensor's principal value of largest size. A coupling is the size of eQVzz/h, for the isotope's tabulated quadrupole moment Q (Stone, IAEA, INDC(NDS)-0833, 2021).", "The gradients are those of the magnetic state, whose order, uneven filling of the orbitals or slight distortion can give a site a gradient or an asymmetry that the structure's symmetry forbids. Where it makes a site's atoms differ, the largest is given. An NQR line leaves out the hyperfine field of that order, which would split it."], "caution": "Some of these results are doubtful; see the notes after them.", "values": {"sites": {"V": {"Vzz_1e21_V_per_m2": -3.0, "asymmetry": 0.26, "Vzz_axis": "along a (towards a neighbouring V)", "isotope": "51V", "quadrupole_coupling_size_MHz": 3.78, "highest_NQR_line_MHz": 0.804}, "Rh": {"Vzz_1e21_V_per_m2": 0.75, "asymmetry": 0.62}}}, "structure": {"cell": {"a": 5.744, "b": 6.7, "c": 2.793}, "sites": [["V", "4g", 0.2054, 0, 0], ["Rh", "4j", 0, 0.2836, 0.5]], "relaxed_in": "r²SCAN", "starting_structure": "a calculated one from the Materials Project"}, "ground_state": {"method": "r²SCAN", "program": "dft", "energy_above_hull_meV_per_atom": 0, "magnetic_order": "antiferromagnetic", "kind_of_order_is_decided_in_this_method": false}, "notes_on_the_results": {"notes": ["By Löwdin's projections, V's d orbitals hold 3.86 electrons, and dxy + dx²−y² − (dxz + dyz)/2 − dz² is −0.33, with z along the axis of Vzz. These counts move charge from anions to cations, so they compare only between sites with like neighbours, and to about 0.03 electron. A positive imbalance makes Vzz more positive, but uneven p orbitals, which aren't counted, often outweigh it.", "At Rh, a coarser mesh of k-points may change the gradient by up to a quarter, or by 0.04 × 10²¹ V/m² where it is small.", "The remaining notes are on the crystal's structure and ground state.", "The magnetic order is undecided, since the lowest states are too close to rank with confidence. DFT often gives a metal weak moments that the real one lacks, so this one's may not be real."]}, "run_times": {"this_property": ["r²SCAN single point with electric field gradients, 2 runs (4 atoms, spin-polarised): 71 s (7,448 k-points) and 4.4 min (19,604 k-points) on 16 vCPUs (AMD EPYC).", "r²SCAN single point (4 atoms, 4,000 k-points, spin-polarised): 44 s on 16 vCPUs (AMD EPYC).", "Together these used 1.7 vCPU-hours."]}}